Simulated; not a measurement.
{"formula": "B6As", "space_group": "R-3m", "property": "point defect", "of": {"defect": "O on As's site"}, "method": {"name": "HSE06 supercell at one k-point, with the atoms held where r²SCAN left them after a search in PBEsol, and corrected for its size", "program": "VASP 6.6.1, with our DFT code for the band gap and the permittivities, our DFT code for the step to the valence-band top, and pydefect 0.10.1 for the correction", "known_error": "Twenty donors' levels were 0.13 eV from measured ones on average, but the eight deeper than 0.1 eV were 0.3 off and the worst 1.2. Any check of this hybrid's levels against measurement, here or in the notes, used r²SCAN's step from the supercell's highest filled level to the valence-band top. None was repeated with the hybrid's own step, which is used here. That step is calculated in our DFT code, and is taken to be the same in VASP."}, "notes": ["Charges from +1 to −1 were calculated, in a supercell of 112 atoms whose images lie 10.6 Å apart. There, at one mean-value k-point, away from Γ, VASP relaxed nine defect structures with PBEsol, and then, with r²SCAN, the best at each charge that the defect held. A relaxation stops, often at its first step in the second functional, once it is predicted to gain under 4 meV more in the first or 8 meV in the second, and that gain is counted. One that runs out of steps may have up to 50 meV left. The size correction (after Kumagai and Oba) uses a static permittivity of 7.5 to 8.2 by axis.", "Only the nearest neighbours are listed, so longer bonds may be left out.", "The remaining notes are on the crystal's structure and ground state.", "The gap in r²SCAN is typically 20 to 30% too narrow, by our tests."], "caution": "Some of these results are doubtful; see the notes after them.", "values": {"host_band_gap_eV": 3.4, "stable_charges": [1, 0, -1], "transition_levels": [{"charges": "+1/0", "above_valence_band_eV": 0.66, "below_conduction_band_eV": 2.75}, {"charges": "0/-1", "above_valence_band_eV": 2.3, "below_conduction_band_eV": 1.1}]}, "structure": {"cell": {"a": 6.132, "c": 11.896}, "sites": [["B", "18h", 0.1033, 0.8967, 0.3816], ["B", "18h", 0.1503, 0.8497, 0.5279], ["As", "6c", 0, 0, 0.1004]], "relaxed_in": "r²SCAN", "starting_structure": "a calculated one from the Materials Project"}, "ground_state": {"method": "r²SCAN", "program": "our DFT code", "energy_above_hull_meV_per_atom": 0, "magnetic_order": "none"}, "notes_on_the_results": {"notes": ["VASP then ran HSE06 on three of the defect's structures and on the perfect cell, with the atoms held. Those are the states that were stable in r²SCAN or might become so, and the hybrid hasn't tested any other charge. The valence-band top is the perfect cell's highest level, moved by HSE06's own step from its k-point to the true top, and the gap of 3.4 eV is HSE06's by our DFT code. The step from the perfect cell's highest filled level to the valence-band top is 0.37 eV, by two HSE06 runs in our DFT code on r²SCAN's structures: the perfect supercell at its one k-point, and the crystal's own cell on a k-mesh. Having only one k-point shifts that level, usually downwards through the exact exchange, and counting the step from it cancels that error.", "As the Fermi level rises through the gap, the defect's charge goes from +1 to 0, then −1. (+1/0) lies 0.66 eV above the valence-band top and 2.75 eV below the conduction-band bottom. (0/−1) lies 2.30 eV above the valence-band top and 1.10 eV below the conduction-band bottom.", "Counting from the valence-band top, the study from r²SCAN's energies, in the same gap, has (+1/0) at 0.72 eV; (0/−1) at 2.31 eV.", "At a charge of +1, it has 3 B at 1.73 Å, where As had 3 B at 2.00 Å and 1 As at 2.39 Å (of which 1 As is now 2.93 Å away), and lies 0.3 Å off the site. At a charge of 0, with one unpaired electron and 69% of the atoms' spin on one As, it has 3 B at 1.70 Å, where As had 3 B at 2.00 Å and 1 As at 2.39 Å (of which 1 As is now 2.95 Å away), and lies 0.4 Å off the site. At a charge of −1, it has 3 B at 1.68 Å, where As had 3 B at 2.00 Å and 1 As at 2.39 Å (of which 1 As is now 2.87 Å away), and lies 0.6 Å off the site.", "HSE06 often makes so wide a gap too narrow, by a few tenths of an eV or, in the widest, by over 2 eV, so levels may lie further from one edge or both than is given, and one just inside the true gap may be missed."]}, "run_times": {"this_property": ["Our DFT code, r²SCAN single point (14 atoms, 80 k-points): 4 s on 4 vCPUs (AMD EPYC 9R14).", "Our DFT code, HSE06 single point with band energies (14 atoms, 80 k-points, bands at 5 k-points): 41 s on 16 vCPUs (AMD EPYC).", "Our DFT code, r²SCAN single point with band energies (14 atoms, 175 k-points, bands at 4 k-points): 8 s on 4 vCPUs (AMD EPYC).", "Our DFT code, r²SCAN DFPT Γ-point phonons, permittivity and Born charges with their ground state (14 atoms, 5×5×5 k-mesh, further k-points of its own for the field's response): 18 s on 16 vCPUs (AMD EPYC).", "pydefect, finite-size charge corrections, 10 runs: 2 to 3 s each on 4 vCPUs, summing to 22 s.", "Our DFT code, HSE06 single point of the perfect supercell for the step to the valence-band top (112 atoms, 1 k-point): 41 s on 16 vCPUs (Intel Xeon).", "Our DFT code, HSE06 single point with band edges for the step to the valence-band top (14 atoms, 125 k-points): 31 s on 16 vCPUs (Intel Xeon).", "Its runs, timed or not, include those on the perfect crystal, and the semilocal search for the defect's structures."]}}